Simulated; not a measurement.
{"formula": "MnPt5Ga", "space_group": "P4/mmm", "property": "orbital make-up of the electronic states", "method": {"name": "r²SCAN, with Löwdin's projections of the states", "program": "our DFT code", "known_error": "In our tests on 61 crystals, our DFT code and VASP agreed within 0.05 eV on a centre and 1 point on a share nine times in ten, but another choice of orbitals often changes a share by 10 to 60% of itself, and typically moves a centre by 0.1 eV, or by 0.3 for an early metal's d and 0.7 for a metal's p."}, "notes": ["Our DFT code projects the states on free atoms' orbitals, made orthogonal by Löwdin's method, and our own script averages over energy, so counts and shares are approximate.", "A shell's centre is the mean energy of the middle 80% of its filled states, over all its element's atoms, and its marks are the means around their 10% and 90% points. Its count includes its share of the bonds, so a formally empty shell has one too.", "Energies are from the Fermi level, and states are counted down to −12 eV, or −17 for Ga 4s and Ga 4p. A shell may have gaps between its marks, so its centre is a mean and needn't be a level. Weight in a distant band can pull a mark far out, and the centre too.", "Densities of states are of both spins, and are converged to about 5%, except beside narrow peaks and in dips. Those at the Fermi level are averaged over about 0.1 eV, so beside a steep edge they take in its tail.", "The rest of the states lies in shells that aren't named, such as most elements' outer s, or in no orbital, as between the atoms. Most metals' empty p shells aren't projected on, so their neighbours' counts and shares take in part of that weight.", "These states are calculated without spin–orbit coupling, which would split Pt 5d.", "The remaining notes are on the crystal's structure and ground state.", "r²SCAN can give a metal moments that are too large, or that the real one lacks, and can choose the wrong order."], "structure": {"cell": {"a": 3.903, "c": 7.225}, "sites": [["Mn", "1a", 0, 0, 0], ["Pt", "1c", 0.5, 0.5, 0], ["Pt", "4i", 0, 0.5, 0.2735], ["Ga", "1d", 0.5, 0.5, 0.5]], "relaxed_in": "r²SCAN", "starting_structure": "a calculated one from the Alexandria database"}, "values": {"filled_shells": {"Mn 3d": {"electrons_per_atom": 5.5, "centre_eV": -2.75, "lower_mark_eV": -5.1, "upper_mark_eV": -0.8}, "Pt 5d": {"electrons_per_atom": 9.0, "centre_eV": -3.1, "lower_mark_eV": -5.5, "upper_mark_eV": -0.8}, "Ga 4s": {"electrons_per_atom": 1.2, "centre_eV": -7.26, "lower_mark_eV": -9.4, "upper_mark_eV": -2.2}, "Ga 4p": {"electrons_per_atom": 2.3, "centre_eV": -3.85, "lower_mark_eV": -7.0, "upper_mark_eV": -0.7}}, "states_at_the_fermi_level_per_eV_per_atom": 0.69, "mean_states_per_eV_per_atom_in_ranges_from_the_fermi_level": {"−1.5 to 0 eV": 1.17, "−0.3 to 0 eV": 0.87, "0 to 0.3 eV": 0.52, "0 to 1.5 eV": 0.28}, "shares_at_the_fermi_level_percent": {"Pt 5d": 75, "Mn 3d": 6, "Ga 4p": 5, "Ga 4s": 1, "the rest": 12}, "states_at_the_fermi_level_per_eV_per_atom_of_its_element": {"Mn 3d": 0.31, "Pt 5d": 0.72, "Ga 4s": 0.051, "Ga 4p": 0.25}}, "ground_state": {"method": "r²SCAN", "program": "our DFT code", "energy_above_hull_meV_per_atom": 70, "magnetic_order": "ferromagnetic"}, "notes_on_the_results": {"notes": ["Within 1.5 eV of the Fermi level the density of states, per eV and atom and averaged over about 0.1 eV, is highest (1.72) at −1.45 eV. Within 1.5 eV of the Fermi level it is lowest (0.12) at +1.30 eV."]}, "run_times": {"this_property": ["Our DFT code, r²SCAN single point with density of states (7 atoms, 405 k-points, 2,601-point k-mesh for the density of states, spin-polarised): 25 s on 16 vCPUs (Intel Xeon)."]}}